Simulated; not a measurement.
{"material": "amorphous Si₉₄Ti₆ oxide", "family": "silicate glasses and oxynitrides", "design": {"base": "Si", "second": "Ti", "second_percent": 6, "third": null, "third_percent": 0, "fourth": null, "fourth_percent": 0, "nitrogen": 0}, "nominal_atomic_percent": {"O": 66.67, "Si": 31.33, "Ti": 2.0}, "method": "One cell of this glass, which learned potentials quenched from the melt and DFT then relaxed. One cell's values scatter about the glass's. Springs kept the hot anions from pairing. So fast a quench leaves more disorder than a real glass has, and the composition may really crystallise or unmix. VASP then calculated the cells in r²SCAN+rVV10 at one k-point, without spin. A cell counts as relaxed if no force is over 0.15 eV/Å. A learned potential proposes how the ions follow a strain or a field, and directions in which it slides are pinned. That can leave one cell's modulus a fifth too high. The moduli are Voigt's averages, an upper bound. Neighbours are counted within 1.32 times the cation's usual distance to its three nearest anions, and their means are over the cations. The mean bond length averages each kind of bond's median. The formation energy is from the elements' crystals and molecules, whose runs had their own cutoff and k-meshes, with no correction. The electrons' responses are plain r²SCAN's. The spectrum is of independent electrons on a finer mesh, with the empty bands raised by HSE06's shift. Tauc's line is fitted where α is 30,000 to 100,000 per cm, and no gap is given where it ends well below the cells' lowest transitions. The index is at 633 nm, from ε∞ in a finite field, with that spectrum's dispersion.", "check_against_measurements": {"summary": "Against measurements on dense films and bulk glasses of oxides and oxynitrides, this method's mean error, and its root-mean-square error in a change, were: density 1% low and 5% (45 cases); Young's modulus 18% low and 21% (29 cases); index 1% high and 3% (34 cases); dielectric constant κ 3% low and 37% (76 cases); Tauc gap 13% low and 23% (31 cases, and 1 with no value). Over amorphous materials of all sorts, they were 1% high and 2% for 50 bond lengths, and 1% high and 13% for 53 coordination numbers. No formation energy or thermal conductivity was compared.", "properties": {"density": {"bar": "met", "least_change_taken_as_resolved": "12%"}, "Young's modulus": {"bar": "missed, with an error in a change of 21% (23% among films), against a bar of 11% and 64% for predicting no change", "least_change_taken_as_resolved": "26%"}, "refractive index": {"bar": "missed, with an error in a change of 4.1% among films, against a bar of 3.5% and 19% for predicting no change", "least_change_taken_as_resolved": "7%"}, "dielectric constant κ": {"bar": "missed, with an error in a change of 37% (45% among films), against a bar of 15% and 90% for predicting no change", "least_change_taken_as_resolved": "45%"}, "Tauc gap": {"bar": "missed, with an error in a change of 23%, against a bar of 9% and 39% for predicting no change", "least_change_taken_as_resolved": "26%"}, "mean bond length": {"bar": "missed, with an error in a change of 2.7% among films, against a bar of 2% and 22% for predicting no change", "least_change_taken_as_resolved": "4%"}, "mean coordination number": {"bar": "missed, with an error in a change of 13% (15% among films), against a bar of 10% and 69% for predicting no change", "least_change_taken_as_resolved": "17%"}}}, "atoms_in_the_cell": {"O": 66, "Si": 31, "Ti": 2}, "density_g_per_cm3": 2.275, "youngs_modulus_gpa": 68.188, "mean_coordination": 4.061, "mean_bond_length_angstrom": 1.634, "formation_energy_ev_per_atom": -2.982, "bulk_modulus_gpa": 31.692, "shear_modulus_gpa": 29.87, "failures": [], "structure_from_the_learned_potential": {"cubic_cell_side_angstrom": 11.43, "positions_angstrom": {"O": [[4.8, 7.521, 6.644], [6.416, 2.125, 3.49], [6.707, 10.003, 8.322], [8.79, 3.784, 11.124], [8.265, 0.747, 8.008], [10.652, 1.004, 1.33], [6.843, 7.536, 1.532], [6.958, 4.962, 9.585], [1.282, 0.7, 10.445], [10.803, 7.512, 8.763], [8.832, 5.753, 2.205], [10.323, 9.664, 1.617], [0.482, 5.514, 7.623], [6.728, 5.105, 0.746], [4.596, 1.62, 5.286], [2.803, 4.427, 8.202], [7.702, 9.892, 1.784], [5.468, 5.318, 5.187], [8.631, 5.92, 4.753], [6.701, 7.689, 4.882], [8.364, 1.463, 0.587], [11.139, 1.056, 4.803], [6.962, 5.583, 7.152], [8.451, 1.308, 4.874], [0.989, 2.662, 8.755], [1.941, 1.779, 3.804], [0.433, 9.362, 6.926], [3.097, 9.477, 7.294], [6.324, 2.831, 10.971], [0.806, 10.993, 2.976], [8.864, 6.486, 11.334], [8.915, 8.353, 3.66], [10.373, 1.92, 10.353], [9.095, 7.997, 6.256], [1.712, 4.18, 2.698], [5.988, 0.702, 1.061], [10.601, 3.49, 1.135], [3.532, 0.161, 0.344], [4.069, 7.171, 4.184], [7.294, 3.429, 5.662], [7.395, 7.493, 8.836], [9.252, 5.531, 8.317], [11.144, 5.219, 10.143], [4.405, 0.322, 2.972], [3.245, 1.914, 7.557], [1.573, 6.611, 3.433], [9.534, 9.906, 8.562], [9.652, 10.887, 6.218], [6.718, 0.468, 10.054], [2.689, 7.033, 8.177], [2.148, 2.161, 1.136], [10.883, 5.047, 3.748], [2.026, 8.441, 5.138], [4.829, 8.37, 9.073], [0.114, 5.942, 1.368], [8.708, 3.527, 3.512], [9.605, 10.921, 3.452], [10.985, 0.623, 8.233], [1.876, 11.042, 5.438], [5.681, 0.887, 7.586], [6.687, 9.059, 10.825], [3.197, 2.424, 10.138], [4.01, 2.902, 2.941], [5.112, 9.69, 1.409], [5.238, 3.472, 7.12], [2.403, 5.87, 5.867]], "Si": [[4.704, 1.956, 6.869], [10.781, 5.887, 8.733], [2.564, 1.362, 11.225], [2.518, 6.984, 4.661], [1.866, 9.607, 6.227], [6.54, 9.035, 0.996], [2.587, 2.893, 8.679], [6.894, 1.376, 11.37], [7.772, 6.291, 1.077], [8.314, 7.493, 4.942], [1.156, 0.488, 4.293], [9.02, 9.531, 2.604], [10.877, 11.117, 2.127], [6.416, 8.711, 9.263], [9.797, 2.263, 0.41], [4.854, 1.734, 3.69], [2.09, 5.691, 7.466], [9.704, 0.359, 4.899], [9.615, 11.331, 7.815], [2.423, 2.77, 2.605], [0.702, 5.427, 2.768], [0.185, 1.461, 9.479], [6.811, 0.181, 8.484], [7.682, 2.619, 4.346], [7.7, 5.926, 8.538], [9.29, 5.032, 3.577], [7.222, 4.159, 10.949], [5.295, 6.936, 5.218], [3.849, 8.112, 7.811], [6.235, 4.442, 6.306], [4.7, 11.27, 1.437]], "Ti": [[10.266, 5.16, 0.295], [10.297, 8.652, 7.506]]}}, "structure_relaxed_by_dft": {"cubic_cell_side_angstrom": 11.387, "positions_angstrom": {"O": [[4.78, 7.514, 6.629], [6.402, 2.078, 3.447], [6.676, 9.951, 8.27], [8.743, 3.744, 11.113], [8.223, 0.745, 7.956], [10.62, 0.993, 1.314], [6.817, 7.496, 1.536], [6.931, 4.916, 9.552], [1.265, 0.695, 10.388], [10.769, 7.472, 8.797], [8.806, 5.712, 2.196], [10.3, 9.613, 1.611], [0.473, 5.517, 7.559], [6.685, 5.065, 0.763], [4.568, 1.619, 5.247], [2.791, 4.432, 8.157], [7.665, 9.851, 1.812], [5.421, 5.316, 5.161], [8.619, 5.877, 4.745], [6.698, 7.666, 4.878], [8.325, 1.426, 0.602], [11.092, 1.072, 4.782], [6.932, 5.561, 7.12], [8.402, 1.282, 4.88], [0.966, 2.684, 8.725], [1.93, 1.824, 3.788], [0.441, 9.349, 6.946], [3.107, 9.491, 7.296], [6.274, 2.788, 10.949], [0.828, 10.965, 2.971], [8.819, 6.433, 11.275], [8.918, 8.309, 3.666], [10.308, 1.909, 10.301], [9.081, 7.951, 6.271], [1.757, 4.219, 2.644], [5.954, 0.647, 1.063], [10.563, 3.476, 1.147], [3.507, 0.141, 0.318], [4.066, 7.206, 4.15], [7.239, 3.416, 5.612], [7.37, 7.455, 8.816], [9.221, 5.493, 8.283], [11.122, 5.131, 10.089], [4.349, 0.3, 2.959], [3.195, 1.91, 7.505], [1.556, 6.646, 3.406], [9.502, 9.872, 8.561], [9.623, 10.816, 6.192], [6.69, 0.448, 10.009], [2.662, 7.034, 8.141], [2.131, 2.149, 1.119], [10.873, 5.019, 3.717], [2.021, 8.446, 5.144], [4.809, 8.333, 9.078], [0.112, 5.948, 1.336], [8.7, 3.483, 3.493], [9.584, 10.882, 3.437], [10.946, 0.63, 8.178], [1.875, 11.044, 5.441], [5.632, 0.877, 7.55], [6.689, 9.04, 10.796], [3.187, 2.417, 10.085], [4.019, 2.893, 2.885], [5.065, 9.612, 1.411], [5.202, 3.46, 7.093], [2.414, 5.873, 5.82]], "Si": [[4.662, 1.947, 6.829], [10.749, 5.848, 8.703], [2.548, 1.352, 11.165], [2.515, 7.007, 4.627], [1.868, 9.612, 6.235], [6.512, 8.996, 1.007], [2.566, 2.899, 8.635], [6.858, 1.334, 11.338], [7.738, 6.25, 1.08], [8.309, 7.453, 4.949], [1.163, 0.523, 4.282], [9.0, 9.485, 2.606], [10.858, 11.07, 2.114], [6.398, 8.677, 9.241], [9.747, 2.25, 0.409], [4.833, 1.714, 3.651], [2.084, 5.694, 7.414], [9.67, 0.354, 4.887], [9.576, 11.282, 7.783], [2.426, 2.788, 2.57], [0.721, 5.441, 2.735], [0.171, 1.465, 9.429], [6.772, 0.174, 8.436], [7.652, 2.587, 4.317], [7.669, 5.89, 8.509], [9.277, 4.991, 3.565], [7.171, 4.117, 10.922], [5.275, 6.939, 5.198], [3.835, 8.109, 7.802], [6.191, 4.431, 6.271], [4.65, 11.19, 1.429]], "Ti": [[10.234, 5.13, 0.284], [10.278, 8.61, 7.529]]}}, "run_times": ["melt and quench on the learned potential PET-MAD-S 1.6 (with VASP's single points, to correct its pressure), 6 runs (99 atoms): 4,328 to 8,093 s each on 4 vCPUs (AMD EPYC).", "r²SCAN+rVV10 relaxation in VASP, 6 runs (99 atoms): 255 to 745 s each on 16 vCPUs (AMD EPYC, Intel Xeon).", "r²SCAN response to a field in VASP, 4 runs (99 atoms): 1,248 to 1,604 s each on 16 vCPUs (AMD EPYC).", "r²SCAN+rVV10 force constants in VASP, 4 runs (99 atoms): 479 to 1,087 s each on 16 vCPUs (AMD EPYC, Intel Xeon).", "r²SCAN+rVV10 elastic constants in VASP, 6 runs (99 atoms): 635 to 1,236 s each on 16 vCPUs (AMD EPYC, Intel Xeon).", "HSE06 levels in VASP, 4 runs (99 atoms): 116 to 211 s each on 16 vCPUs (AMD EPYC, Intel Xeon).", "r²SCAN optical spectrum in VASP, 4 runs (99 atoms): 381 to 643 s each on 16 vCPUs (AMD EPYC, Intel Xeon).", "r²SCAN response to a field in VASP (again, by damped steps, as the Born charges had missed their sum rule), 3 runs (99 atoms): 1,603 to 2,859 s each on 16 vCPUs (AMD EPYC)."]}